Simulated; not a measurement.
{"formula": "Zn3(PO4)2", "space_group": "C2/c", "property": "relaxed structure and formation energy", "method": {"name": "r²SCAN", "program": "dft", "known_error": "On oxides and halides in our tests, it missed measured formation enthalpies by 0.07 eV per atom and volumes by 1% on average. Its competing phases and elements may have used one too. Put on one zero, their energies agreed within 0.13 meV per atom in nine of ten, but about one magnetic run in fifty ended in another state."}, "notes": ["A learned potential took the relaxation's first steps, and DFT finished it. No distortion of lower symmetry was looked for, except any that an order of spins or orbitals brings, so the crystal may be unstable against one.", "The hull is built from a list of measured and predicted phases of these elements, in the same method. Most of those were relaxed by a learned potential and then loosely by DFT, which in a few left the potential's cell as it was.", "A label such as Zn1 counts that element's sites, in the structure's order.", "The formation energy is relative to hcp Zn, black P (measured enthalpies usually start from red P or else from white P, which lies higher) and O₂ molecules.", "The gap in r²SCAN is typically 20 to 30% too narrow, by our tests."], "structure": {"cell": {"a": 8.192, "b": 5.647, "c": 14.971, "beta": 105.07}, "sites": [["Zn", "4e", 0, 0.2479, 0.25], ["Zn", "8f", 0.2323, 0.4456, 0.9323], ["P", "8f", 0.1597, 0.4296, 0.6286], ["O", "8f", 0.0074, 0.4702, 0.3542], ["O", "8f", 0.1191, 0.1942, 0.5779], ["O", "8f", 0.209, 0.0813, 0.2789], ["O", "8f", 0.2173, 0.3931, 0.0629]], "relaxed_in": "r²SCAN", "before_relaxation": {"source": "a measured one from the Crystallography Open Database", "space_group": "C2/c", "cell": {"a": 8.14, "b": 5.63, "c": 15.04, "beta": 105.13}, "sites": [["Zn", "4e", 0, 0.2448, 0.25], ["Zn", "8f", 0.2322, 0.4452, 0.9325], ["P", "8f", 0.1592, 0.4366, 0.6286], ["O", "8f", 0.0065, 0.4676, 0.3571], ["O", "8f", 0.1197, 0.1908, 0.577], ["O", "8f", 0.2071, 0.0607, 0.2789], ["O", "8f", 0.2129, 0.4021, 0.0625]]}}, "values": {"formation_energy_eV_per_atom": -2.133, "energy_above_hull_meV_per_atom": 0, "cohesive_energy_eV_per_atom": 4.74, "band_gap_eV": 4.21, "gap_is_direct": true, "least_direct_gap_eV": 4.21, "density_g_per_cm3": 3.83, "volume_Å3_per_atom": 12.86, "magnetic_order": "none", "dimensions_of_bonding": 3, "is_polar": false, "nearest_neighbours_Å": {"P–O": 1.52, "Zn–O": 1.89}, "neighbours": {"Zn1 and Zn2": "4 O at 1.89 to 2.01 Å [ZnO₄, with angles of 83 to 127°]", "P": "4 O (2 at 1.52 and 2 at 1.56 Å)", "O1 and O4": "1 P at 1.56 Å and 2 Zn at 1.95 to 2.01 Å", "O2 and O3": "1 P at 1.52 Å and 1 Zn at 1.89 to 1.90 Å (P–O–Zn 128 to 129°)"}, "shortest_distances_of_other_pairs_Å": {"Zn–Zn": 2.96}, "lowest_mixture_of_other_formulas": [{"formula": "Zn4O(PO4)2", "space_group": "P2_1", "share_of_atoms": 0.577, "formation_energy_eV_per_atom": -2.059, "structure_is_by_analogy": true}, {"formula": "Zn2P2O7", "space_group": "Pbcm", "share_of_atoms": 0.423, "formation_energy_eV_per_atom": -2.188, "structure_is_from": "the Materials Project"}], "energy_above_that_mixture_meV_per_atom": -20}, "measured": ["Measured at an unlisted temperature: a = 8.140 Å, b = 5.630 Å, c = 15.040 Å and β = 105.13° (Calvo, Canadian Journal of Chemistry 43, 436, 1965; COD 1534346). The relaxed volume is 0.5% larger. In the measured cell, the relaxed fractional coordinates put every atom within 0.12 Å of its measured place.", "Measured: density 3.83 g/cm³ (monoclinic).", "Measured on Zn3(PO4)2 (phase not stated): formation enthalpy -2899.5 kJ/mol, or -2.3116 eV/atom (298 K).", "Measured on Zn3(PO4)2 (phase not stated): formation enthalpy -2892 kJ/mol (298 K).", "Measured: volume 12.80 Å³/atom (diffraction)."], "notes_on_the_results": {"notes": ["Through its 4 O, Zn1 shares corners with 2 Zn (Zn–O–Zn 117°) and 4 P. Through its 4 O, Zn2 shares an edge with 1 Zn, and corners with 1 Zn (Zn–O–Zn 117°) and 4 P. Through its 4 O, P shares corners with 6 Zn.", "The Zn₂P₂O₇ in the mixture lies 3 meV per atom below a measured form, which is in space group C2/c (COD 2310787).", "Another structure of this formula, one from the Materials Project in space group P2_1/c, lies 5 meV per atom above the crystal, which counts as a tie, and its volume is about 5% smaller.", "The relaxed crystal is itself among the listed phases, one from the Materials Project, and the Materials Project or the COD lists a sample in its space group.", "No moments survive from a start with parallel spins.", "The band gap is direct, at Γ."]}, "run_times": {"relaxation_and_ground_state": ["r²SCAN single point, 2 runs (26 atoms): 8 s (32 k-points, spin-polarised) and 11 s (120 k-points) on 16 vCPUs (AMD EPYC).", "r²SCAN relaxation (26 atoms, 32 k-points, 5 steps): 11 s on 16 vCPUs (AMD EPYC).", "r²SCAN single point with band energies (26 atoms, 32 k-points, bands at 60 k-points): 12 s on 16 vCPUs (AMD EPYC).", "r²SCAN single point with band energies (26 atoms, 32 k-points, bands at 5 k-points): 15 s on 4 vCPUs (AMD EPYC).", "Together these used 12 vCPU-minutes."]}}